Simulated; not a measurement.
{"material": "amorphous SiO₂/largely crystalline HfO₂ with an oxide layer of 75% Gd and 25% Lu", "family": "dipole layers between amorphous silica and largely crystalline hafnia", "design": {"dopant": "Gd", "codopant": "Lu", "share": 25}, "added_cations_1e14_per_cm2": {"Gd": 5.44, "Lu": 1.81}, "method": "Learned potentials made this structure. NEP89 quenched the two films, and PET-MAD relaxed them, and then, with every mass set to 25 u, melted the middle of the stack at 5000 K, held it at 3200 K for 4.5 ps, cooled it to 1400 K in 9 ps and then to 100 K, and relaxed it. r²SCAN in VASP at 420 eV (PAW, Γ point, dipole correction) then relaxed it for up to 12 steps, towards 0.12 eV/Å. Atoms tagged 0 stayed where the potentials put them, and those tagged 2 moved as one body. A threshold shift is the vacuum step of a blank, which is the same stack with a layer of HfO₂, less this stack's. The learned potential is poor for open 4f shells, so it melted Y in place of Gd, and only the DFT relaxation tells the two apart. There Gd is trivalent, with its 4f electrons held in the core, so their levels are left out of the gap. Our DFT code has no PAW file of Eu, Gd or Yb with 4f in the core, so VASP calculated these cells. The undoped ones are our DFT code's.", "check_against_measurements": "This method missed its check: for six elements, differences between mean shifts were 0.32 V off, where 0.25 was allowed and predicting no change gives 0.44. That supports a large change's direction, and not its size. The other quantities are unchecked. Measured with Gd alone, in other stacks: about −0.35 V from a cap of unknown dose, though +0.11 V without the gate's silicon overlayer (Caraveo-Frescas et al., Applied Physics Letters, 2012). No measured shift was compared for Lu.", "limits": "There is no silicon channel, gate metal or fixed charge, and the layer was put at the interface by hand. The potentials have no explicit long-range electrostatics. PET-MAD's energies favour large dipoles more than r²SCAN's do, so it probably exaggerates differences between layers. The slab's free faces can set its gap. The melt's height is fixed by an assumed volume for each oxide, which the added thickness mostly repeats.", "note": "This is one small glass. Its step scatters from glass to glass by 0.6 to 1.2 V, depending on the layer, so only the mean of many is a prediction. A state's shares are of its weight inside VASP's PAW spheres, and another division would give other shares.", "zero_of_the_shifts": "The blank only adds HfO₂ to HfO₂, which should shift nothing, yet its vacuum step lies 0.26 ± 0.05 V from that of the stack with no layer, for an unknown cause. So the zero of these shifts is unsure by about that much, and those from the blank were mostly more negative than the measured ones.", "threshold_shift_of_all_cells_V": {"mean": -0.464, "standard_error": 0.085, "cells": 128, "mean_from_the_stack_with_no_layer": -0.2}, "r2SCAN": {"vacuum_step_hafnia_less_silica_eV": -1.76, "slab_gap_eV": 4.434, "highest_filled_state_shares": {"O": 0.94, "Si": 0.0, "Hf": 0.06, "Gd": 0.0, "Lu": 0.0}, "lowest_empty_state_shares": {"O": 0.13, "Si": 0.0, "Hf": 0.86, "Gd": 0.0, "Lu": 0.01}, "threshold_shift_V": -0.239, "largest_force_left_eV_per_angstrom": 0.228, "dopants": {"Gd": {"effective_coordination_number": 5.38, "oxygen_bond_angstrom": 2.297, "share_of_its_oxygens_on_Si": 0.67, "share_of_its_oxygens_on_Hf": 0.38}, "Lu": {"effective_coordination_number": 5.28, "oxygen_bond_angstrom": 2.178, "share_of_its_oxygens_on_Si": 0.5, "share_of_its_oxygens_on_Hf": 0.67}}, "Si_O_Si_bridges": 37, "oxygens_on_one_Si": 22, "O_O_bonds": 0}, "structure_from_the_learned_potentials": {"cell_angstrom": [10.5, 10.5, 29.0], "elements": "O O O O Si O O Si O O O Si O O Si O O Si O O O O O O O O O O Si O Si O Si O O Si O Si O O O O Si O Si O O Si O O Si Si Si O O Si O O O O O Si Si O Si Si O Si Si Si O O O O O O O O O O O Hf Hf O Hf Hf O O O O O O O O O O O O O Hf O Hf O Hf O O O Hf O O O O Hf O O O O O Hf O Hf O Hf Hf Hf Hf Hf Hf Hf Hf O O O Hf Hf O O Hf O O O Hf O Hf Gd O Gd Lu Gd Gd O O O O O O O O Gd O Gd Lu O O", "tags": "10111101010011110011001101001001100010001001010101010111000000010100100111211111222121211122212122222212121112221111221211211111212212222222111211111111111111111111", "positions_angstrom": [[0.861, 1.796, 10.071], [8.316, 8.392, 5.518], [3.03, 9.76, 15.96], [4.472, 1.518, 14.557], [3.79, 2.984, 14.743], [10.158, 2.899, 12.253], [6.318, 6.711, 5.339], [6.514, 8.702, 16.448], [1.421, 1.264, 5.593], [4.001, 9.732, 10.298], [6.534, 1.057, 6.018], [5.37, 5.598, 6.031], [1.862, 7.884, 13.96], [4.175, 5.19, 9.757], [0.474, 0.81, 14.551], [4.887, 4.158, 15.118], [9.181, 1.003, 5.659], [1.27, 0.757, 8.89], [7.318, 10.365, 12.444], [8.815, 1.214, 10.881], [0.269, 9.429, 5.794], [5.67, 9.144, 5.826], [7.58, 4.288, 14.345], [3.197, 7.575, 8.947], [2.613, 5.385, 7.634], [6.042, 6.229, 13.146], [7.86, 4.992, 8.195], [8.038, 2.604, 7.376], [6.956, 4.912, 12.963], [3.978, 0.631, 5.794], [2.709, 4.539, 6.25], [9.339, 6.232, 10.086], [2.727, 8.749, 9.971], [3.137, 3.019, 6.547], [5.168, 0.045, 8.091], [8.206, 8.943, 8.418], [0.326, 6.214, 12.303], [0.126, 0.5, 6.177], [1.202, 4.577, 5.658], [2.591, 0.856, 7.963], [4.165, 1.9, 10.073], [9.595, 8.329, 7.84], [6.825, 8.054, 6.1], [6.211, 3.634, 12.255], [2.78, 1.459, 6.462], [1.504, 9.756, 9.518], [8.992, 4.563, 5.856], [9.255, 6.427, 11.707], [10.44, 6.802, 5.865], [6.343, 0.621, 10.222], [10.389, 5.257, 6.338], [1.769, 7.064, 12.556], [3.793, 6.082, 8.475], [8.649, 7.726, 12.357], [9.419, 3.564, 9.827], [7.667, 0.019, 10.869], [3.939, 5.173, 5.362], [8.042, 10.459, 7.853], [7.034, 8.044, 7.729], [0.086, 0.824, 7.789], [4.993, 6.322, 7.432], [9.786, 8.22, 6.224], [7.77, 4.099, 6.846], [8.135, 9.186, 10.026], [9.235, 4.966, 9.065], [4.834, 0.498, 9.634], [6.305, 4.276, 6.187], [5.329, 0.082, 6.468], [9.976, 2.366, 10.736], [7.97, 1.132, 6.741], [10.423, 5.112, 7.973], [2.153, 8.024, 11.321], [7.406, 2.984, 19.725], [9.937, 2.065, 17.569], [5.943, 6.72, 23.607], [9.911, 6.734, 19.954], [5.902, 7.454, 15.635], [1.917, 3.966, 18.377], [5.233, 10.082, 19.798], [4.631, 5.018, 18.086], [8.706, 1.469, 21.844], [1.986, 8.466, 23.233], [4.572, 10.217, 22.134], [10.023, 10.241, 19.897], [9.819, 3.219, 22.134], [6.297, 4.702, 19.443], [5.984, 4.964, 21.651], [1.871, 6.619, 19.478], [4.764, 3.237, 19.968], [7.289, 6.461, 19.691], [8.385, 6.715, 23.659], [3.133, 10.217, 23.657], [3.456, 4.967, 21.845], [2.205, 8.961, 18.371], [0.692, 6.719, 23.605], [2.903, 6.785, 16.41], [5.943, 3.216, 23.608], [0.735, 8.465, 21.648], [3.133, 3.216, 23.661], [1.985, 4.966, 23.233], [8.384, 10.216, 23.657], [7.238, 8.466, 23.234], [7.728, 9.174, 15.429], [1.986, 1.464, 23.233], [5.695, 2.614, 17.554], [0.734, 4.967, 21.647], [10.062, 3.321, 20.078], [3.554, 10.292, 14.17], [4.753, 6.688, 20.061], [3.456, 1.468, 21.844], [8.708, 8.466, 21.844], [8.705, 4.968, 21.843], [3.745, 3.179, 18.023], [4.663, 8.786, 13.584], [2.845, 3.01, 16.135], [10.119, 4.978, 17.789], [8.384, 3.218, 23.66], [5.984, 1.459, 21.651], [6.662, 3.69, 16.078], [0.733, 1.458, 21.649], [5.965, 1.507, 19.365], [5.631, 10.05, 16.701], [7.236, 1.465, 23.235], [6.104, 8.134, 19.586], [9.222, 1.641, 19.36], [3.897, 9.961, 17.777], [0.571, 8.466, 19.436], [0.584, 5.01, 19.55], [4.57, 3.218, 22.137], [3.459, 6.637, 18.301], [3.133, 6.716, 23.658], [5.984, 8.464, 21.65], [10.218, 8.076, 17.668], [9.822, 10.218, 22.132], [7.236, 4.966, 23.235], [3.456, 8.467, 21.844], [0.693, 3.219, 23.603], [4.571, 6.719, 22.134], [5.943, 10.218, 23.606], [0.692, 10.217, 23.605], [4.742, 8.133, 18.084], [0.689, 3.603, 16.629], [0.686, 4.976, 15.265], [9.822, 6.717, 22.132], [4.261, 3.686, 11.231], [0.359, 10.366, 15.891], [6.945, 8.394, 13.472], [8.661, 6.567, 18.038], [8.684, 0.427, 16.359], [8.061, 2.037, 13.274], [7.552, 2.008, 15.463], [7.647, 0.698, 18.531], [3.754, 1.265, 18.561], [3.029, 3.298, 13.345], [7.294, 8.314, 17.855], [9.459, 0.643, 14.018], [0.566, 2.415, 14.922], [1.737, 0.385, 13.629], [4.158, 6.696, 14.492], [8.342, 5.153, 12.135], [1.271, 8.323, 16.079], [1.039, 4.173, 13.406], [2.76, 5.787, 12.786], [7.296, 4.905, 17.533]]}, "structure_after_r2SCAN": {"cell_angstrom": [10.5, 10.5, 29.0], "elements": "O O O O Si O O Si O O O Si O O Si O O Si O O O O O O O O O O Si O Si O Si O O Si O Si O O O O Si O Si O O Si O O Si Si Si O O Si O O O O O Si Si O Si Si O Si Si Si O O O O O O O O O O O Hf Hf O Hf Hf O O O O O O O O O O O O O Hf O Hf O Hf O O O Hf O O O O Hf O O O O O Hf O Hf O Hf Hf Hf Hf Hf Hf Hf Hf O O O Hf Hf O O Hf O O O Hf O Hf Gd O Gd Lu Gd Gd O O O O O O O O Gd O Gd Lu O O", "tags": "10111101010011110011001101001001100010001001010101010111000000010100100111211111222121211122212122222212121112221111221211211111212212222222111211111111111111111111", "positions_angstrom": [[0.88, 1.815, 10.041], [8.316, 8.392, 5.518], [3.414, 9.304, 15.737], [4.589, 0.99, 14.246], [4.011, 2.468, 14.612], [10.221, 2.748, 12.229], [6.318, 6.711, 5.339], [6.872, 8.242, 16.352], [1.421, 1.264, 5.593], [3.997, 9.726, 10.301], [6.534, 1.057, 6.018], [5.37, 5.598, 6.031], [2.244, 7.559, 13.829], [4.214, 5.211, 9.748], [0.682, 0.425, 14.33], [5.152, 3.572, 15.019], [9.181, 1.003, 5.659], [1.27, 0.757, 8.89], [7.393, 10.242, 12.406], [8.841, 1.141, 10.796], [0.269, 9.429, 5.794], [5.67, 9.144, 5.826], [7.763, 4.023, 14.318], [3.21, 7.594, 8.875], [2.613, 5.385, 7.634], [6.247, 5.935, 13.016], [7.86, 4.992, 8.195], [8.038, 2.604, 7.376], [7.22, 4.661, 12.91], [3.978, 0.631, 5.794], [2.709, 4.539, 6.25], [9.4, 6.204, 10.092], [2.743, 8.733, 9.929], [3.137, 3.019, 6.547], [5.168, 0.045, 8.091], [8.206, 8.943, 8.418], [0.571, 5.977, 12.224], [0.126, 0.5, 6.177], [1.202, 4.577, 5.658], [2.591, 0.856, 7.963], [4.171, 1.895, 10.04], [9.595, 8.329, 7.84], [6.825, 8.054, 6.1], [6.523, 3.409, 12.127], [2.78, 1.459, 6.462], [1.509, 9.751, 9.532], [8.992, 4.563, 5.856], [9.499, 6.304, 11.716], [10.44, 6.802, 5.865], [6.334, 0.579, 10.241], [10.389, 5.257, 6.338], [2.025, 6.791, 12.396], [3.793, 6.082, 8.475], [9.002, 7.633, 12.392], [9.401, 3.553, 9.829], [7.674, -0.036, 10.832], [3.939, 5.173, 5.362], [8.042, 10.459, 7.853], [7.034, 8.044, 7.729], [0.086, 0.824, 7.789], [4.993, 6.322, 7.432], [9.786, 8.22, 6.224], [7.77, 4.099, 6.846], [8.119, 9.117, 10.024], [9.235, 4.966, 9.065], [4.835, 0.488, 9.63], [6.305, 4.276, 6.187], [5.329, 0.082, 6.468], [9.973, 2.327, 10.687], [7.97, 1.132, 6.741], [10.423, 5.112, 7.973], [2.254, 7.891, 11.247], [7.833, 2.451, 19.59], [10.38, 1.567, 17.477], [6.438, 6.166, 23.457], [10.357, 6.183, 19.841], [6.145, 7.106, 15.49], [2.41, 3.584, 18.225], [5.664, 9.555, 19.731], [5.105, 4.44, 17.863], [9.201, 0.914, 21.695], [2.481, 7.911, 23.083], [5.067, 9.662, 21.984], [10.447, 9.714, 19.797], [10.314, 2.664, 21.984], [6.722, 4.184, 19.34], [6.479, 4.409, 21.501], [2.285, 6.166, 19.285], [5.196, 2.706, 19.827], [7.694, 5.956, 19.606], [8.88, 6.16, 23.509], [3.628, 9.662, 23.508], [3.952, 4.412, 21.696], [2.444, 8.618, 18.157], [1.187, 6.164, 23.455], [3.232, 6.327, 16.312], [6.438, 2.662, 23.459], [1.23, 7.91, 21.498], [3.628, 2.662, 23.511], [2.48, 4.412, 23.083], [8.879, 9.661, 23.508], [7.733, 7.911, 23.085], [8.065, 8.736, 15.339], [2.481, 0.91, 23.084], [6.085, 2.062, 17.437], [1.229, 4.412, 21.497], [10.552, 2.786, 19.942], [3.647, 9.788, 13.858], [5.19, 6.065, 19.898], [3.951, 0.913, 21.695], [9.203, 7.911, 21.694], [9.2, 4.413, 21.693], [4.158, 2.616, 17.905], [4.871, 8.383, 13.314], [3.142, 2.404, 16.052], [10.529, 4.458, 17.704], [8.879, 2.663, 23.511], [6.479, 0.904, 21.501], [6.916, 3.308, 16.028], [1.228, 0.903, 21.499], [6.395, 0.95, 19.217], [6.039, 9.595, 16.729], [7.731, 0.91, 23.085], [6.453, 7.598, 19.441], [9.66, 1.128, 19.259], [4.21, 9.457, 17.58], [0.969, 7.962, 19.307], [1.038, 4.502, 19.42], [5.066, 2.663, 21.988], [3.871, 6.009, 18.132], [3.628, 6.162, 23.509], [6.479, 7.91, 21.501], [10.528, 7.577, 17.592], [10.317, 9.663, 21.982], [7.731, 4.412, 23.086], [3.951, 7.912, 21.694], [1.188, 2.664, 23.453], [5.066, 6.164, 21.984], [6.438, 9.663, 23.457], [1.187, 9.662, 23.455], [4.982, 7.639, 18.034], [1.084, 3.119, 16.511], [1.07, 4.552, 15.2], [10.317, 6.163, 21.982], [4.474, 3.682, 11.219], [0.654, 9.943, 15.651], [7.154, 8.177, 13.35], [9.068, 6.032, 18.002], [8.997, 0.046, 16.24], [8.23, 1.794, 13.221], [7.846, 1.689, 15.407], [8.093, 0.164, 18.446], [4.15, 0.722, 18.434], [3.212, 3.009, 13.307], [7.608, 7.702, 17.719], [9.643, 0.301, 13.876], [0.82, 2.023, 14.762], [1.873, 0.006, 13.328], [4.387, 6.367, 14.338], [8.633, 5.033, 12.207], [1.567, 7.914, 16.012], [1.256, 3.853, 13.317], [2.988, 5.472, 12.528], [7.716, 4.412, 17.472]]}, "run_times": ["melt and quench of 2 cells with the learned potential PET-MAD, 64 runs (164 atoms): 1,991 to 5,593 s each on 4 vCPUs (AMD EPYC, Intel Xeon).", "r²SCAN relaxation in VASP, 128 runs (164 atoms): 2,190 to 6,919 s each on 16 vCPUs (AMD EPYC, Intel Xeon).", "a step, with no result as it stopped with an error, 8 runs: 3,705 to 4,633 s each on 16 vCPUs (AMD EPYC, Intel Xeon)."]}